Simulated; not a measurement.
{"material": "Cmc2₁ Si₂N₂O(110) on R-3c GaF₃(01-12)", "family": "junctions of semiconductors and insulators", "design": {"substrate": "GaF3", "film": "Si2N2O", "fit": 1}, "method": "One abrupt interface between two stoichiometric slabs in vacuum, at 0 K, with the film strained to the substrate. Indices are on the axes of each space group's standard setting. Each crystal was relaxed beforehand in r²SCAN+rVV10 in VASP. The learned potential PET-MAD ranked its faces and endings, and with D3 chose the arrangement, and but for magnetic metals and some other magnets set the film's thinning and inner displacements and each slab's far face, which DFT holds as they are. r²SCAN+rVV10 in our DFT code (PAW, 480 eV, dipole correction) relaxed up to 6 Å on each side of the interface, and the same atoms of each slab alone, for up to three pairs of endings. The values are those of the pair with the highest work of separation less the cost of its two cuts, which is the potential's less what the bare slabs gain in DFT. Band edges are those of the unstrained bulk crystals in HSE06, plus any spin–orbit shift from r²SCAN in VASP, lined up by the atoms' potentials in each slab's middle, and followed to the interface along any field there.", "check_against_measurements": {"summary": "The valence offsets were compared with published measurements on 103 pairs, whatever face was measured, and the conduction offsets on 40, many of them derived from measured gaps. They were 0.91 and 0.93 eV off (root mean square). Half of the valence offsets were within 0.38 eV, but 19 missed by over 1 eV, and the worst by 3.9 eV. Sorted afterwards, those with a face that is said to be made neutral by a partly filled plane, or with a warning of a field, did no better than predicting no change, and those with a gap of over 6 eV were about 1.2 eV off. The work and the dipole are unchecked. About a fifth of the library was added after this comparison: most of its magnets, ordered alloys and semimetals, every crystal of over 24 atoms, and those with Pr, Nd or a noble gas.", "properties": {"valence offset": {"bar": "missed, with a mean error in a change of 0.92 eV, against a bar of 0.35 and 1.76 for predicting no change", "least_change_taken_as_resolved": "0.95 eV"}, "conduction offset": {"bar": "missed, with a mean error in a change of 0.70 eV, against a bar of 0.35 and 1.42 for predicting no change", "least_change_taken_as_resolved": "0.95 eV"}}}, "known_limit": "Our DFT code often warns that a k-mesh, which is shifted off Γ, lacks the crystal's symmetry. For 107 bulk crystals with that warning, the HSE06 gaps were within 0.1 eV of VASP's. Its effect on the slabs is untested.", "warnings": ["Nothing tests how far the two crystals would react in time, or whether this interface could be grown. Other faces, endings or oxygen contents can give very different values."], "caution": "Some of these results are doubtful; see the notes after them.", "substrate": {"formula": "GaF3", "space_group": "R-3c", "lattice_lengths_A": [4.829, 4.829, 13.186], "face": "(01-12)", "cells_in_the_ending": 1, "outer_planes_before_relaxing": "F, F₂ at 1.3 Å, Ga₂ at 1.8 Å, F₂ at 2.2 Å (the cut goes through a plane of F₂, and leaves it partly filled, with F)", "on_the_relaxed_bare_face": "each element's outermost atom lies at a depth of 0.0 Å for F and 1.6 Å for Ga", "hse06_gap_eV": 7.76, "r2scan_rvv10_gap_without_spin_orbit_coupling_eV": 6.19, "spin_orbit_coupling_included": true, "bare_ionisation_energy_eV": 13.35, "bare_electron_affinity_eV": 5.59}, "film": {"formula": "Si2N2O", "space_group": "Cmc2_1", "lattice_lengths_A": [8.874, 5.489, 4.849], "face": "(110)", "cells_in_the_ending": 1, "outer_planes_before_relaxing": "SiN, O at 0.6 Å, N at 1.2 Å, Si₂ at 1.6 Å", "on_the_relaxed_bare_face": "each element's outermost atom lies at a depth of 0.0 Å for N, 0.4 Å for Si and 0.5 Å for O", "note": "The lattice lengths are the unstrained crystal's, and the bare levels the strained film's.", "hse06_gap_eV": 6.65, "r2scan_rvv10_gap_without_spin_orbit_coupling_eV": 5.54, "spin_orbit_coupling_included": false, "bare_ionisation_energy_eV": 7.81, "bare_electron_affinity_eV": 1.16}, "fit": "1 cell of Si₂N₂O(110) on 1 of GaF₃(01-12), with [001] along [2-1-10], in 25.1 Å² and 88 atoms; the film is strained by −0.2% and −0.4% in the plane and +0.0% along its normal", "values": {"valence_offset_eV": 3.29, "conduction_offset_eV": 2.18, "work_of_separation_J_per_m2": 1.86, "shortest_distance_across_A": 1.67, "interface_dipole_eV": -2.25, "alignment": "staggered (type II), with the lower conduction edge in GaF₃ and the higher valence edge in Si₂N₂O"}, "standard_errors": {}, "definitions": {"valence_offset_eV": "The film's valence edge less the substrate's.", "conduction_offset_eV": "The film's conduction edge less the substrate's.", "work_of_separation_J_per_m2": "The energy to part the interface into two relaxed slabs, with the film still strained.", "shortest_distance_across_A": "The shortest distance between an atom of the substrate and one of the film.", "interface_dipole_eV": "How far joining raises the film's levels against the substrate's, from where a common vacuum level puts them."}, "search": ["the learned potential PET-MAD, with D3's dispersion, relaxed 32 placings, and has a work of separation of 1.88 J/m² for this one", "GaF₃ ends, before relaxing and in one cell of its face, in F, F₂ at 1.3 Å, Ga₂ at 1.8 Å, F₂ at 2.2 Å (the cut goes through a plane of F₂, and leaves it partly filled, with F)", "Si₂N₂O ends, before relaxing and in one cell of its face, in SiN, O at 0.6 Å, N at 1.2 Å, Si₂ at 1.6 Å"], "other_endings": [], "bonding": "shortest distance across 1.67 Å (Si–F, the film's atom first); contacts within 1.17 times their covalent radii and 0.7 Å of both atoms' shortest: Si–F 4.0 per nm² at 1.67 Å, N–Ga 4.0 per nm² at 1.94 Å", "structure": {"cell_A": [[4.829, 0.0, 0.0], [0.0, 5.205, 0.0], [0.0, 0.0, 51.84]], "symbols": "F F F Ga Ga F F F F F F Ga Ga F F F F F F Ga Ga F F F F F F Ga Ga F F F F F F Ga Ga F F F F F F Ga Ga F F F N Si O N Si Si N O Si N N Si O N Si Si N O Si N N Si O N Si Si N O Si N N Si O N Si Si N O Si N", "substrate_atoms": 48, "positions_from_the_learned_potential_A": [[1.8, 4.51, 6.61], [4.04, 0.24, 7.89], [3.49, 2.79, 7.83], [2.46, 4.38, 8.22], [4.83, 1.75, 8.56], [0.97, 3.29, 8.84], [1.56, 0.81, 8.83], [4.11, 1.61, 10.24], [3.03, 4.22, 10.08], [1.52, 2.46, 11.45], [0.89, 5.07, 11.44], [0.01, 1.45, 11.97], [2.43, 4.06, 11.89], [3.29, 0.45, 12.41], [3.95, 3.06, 12.41], [1.76, 3.87, 13.69], [0.66, 1.27, 13.69], [3.95, 4.69, 14.98], [3.29, 2.08, 14.98], [2.41, 3.69, 15.46], [0.0, 1.09, 15.46], [0.88, 2.69, 15.94], [1.54, 0.09, 15.94], [4.17, 0.91, 17.22], [3.07, 3.51, 17.22], [1.54, 1.72, 18.51], [0.88, 4.32, 18.51], [0.0, 0.72, 18.99], [2.41, 3.33, 18.99], [3.29, 4.93, 19.47], [3.95, 2.33, 19.47], [1.76, 3.15, 20.76], [0.66, 0.54, 20.76], [3.95, 3.96, 22.04], [3.29, 1.36, 22.04], [2.42, 2.96, 22.53], [0.0, 0.36, 22.47], [0.88, 1.95, 22.95], [1.53, 4.58, 22.99], [4.14, 0.28, 24.25], [2.97, 2.76, 24.38], [1.6, 0.93, 25.48], [0.67, 3.34, 25.09], [0.14, 4.98, 25.8], [2.08, 2.73, 26.14], [3.4, 4.12, 26.42], [4.33, 1.49, 26.74], [1.07, 4.32, 27.23], [4.5, 2.99, 45.23], [1.17, 3.34, 44.81], [1.76, 4.82, 44.7], [2.12, 2.18, 44.06], [3.81, 2.41, 43.82], [1.37, 0.73, 43.54], [4.52, 0.91, 43.26], [4.01, 3.48, 42.58], [3.78, 5.02, 42.14], [2.1, 0.21, 42.08], [4.52, 0.03, 40.6], [1.36, 0.39, 40.53], [1.63, 1.91, 40.01], [2.11, 4.5, 39.43], [3.78, 4.73, 39.12], [1.36, 3.05, 38.89], [4.52, 3.27, 38.58], [4.05, 0.66, 38.0], [3.78, 2.18, 37.47], [2.1, 2.55, 37.41], [4.52, 2.34, 35.93], [1.36, 2.72, 35.87], [1.63, 4.23, 35.34], [2.11, 1.62, 34.76], [3.78, 1.85, 34.45], [1.36, 0.17, 34.22], [4.52, 0.39, 33.91], [4.05, 2.99, 33.33], [3.78, 4.5, 32.8], [2.11, 4.9, 32.73], [4.54, 4.63, 31.28], [1.37, 5.01, 31.17], [1.64, 1.27, 30.53], [2.12, 3.86, 30.13], [3.78, 4.1, 29.83], [1.39, 2.47, 29.43], [4.54, 2.69, 29.23], [4.04, 0.1, 28.79], [3.71, 1.56, 28.28], [2.15, 2.03, 27.96]], "relaxed_positions_A": [[1.8, 4.51, 6.61], [4.04, 0.24, 7.89], [3.49, 2.79, 7.83], [2.46, 4.38, 8.22], [4.83, 1.75, 8.56], [0.97, 3.29, 8.84], [1.56, 0.81, 8.83], [4.11, 1.61, 10.24], [3.03, 4.22, 10.08], [1.52, 2.46, 11.45], [0.89, 5.07, 11.44], [0.01, 1.45, 11.97], [2.43, 4.06, 11.89], [3.29, 0.45, 12.41], [3.95, 3.06, 12.41], [1.76, 3.87, 13.69], [0.66, 1.27, 13.69], [3.95, 4.69, 14.98], [3.29, 2.08, 14.98], [2.41, 3.69, 15.46], [0.0, 1.09, 15.46], [0.88, 2.69, 15.94], [1.54, 0.09, 15.94], [4.17, 0.91, 17.22], [3.07, 3.51, 17.22], [1.54, 1.72, 18.51], [0.88, 4.32, 18.51], [0.0, 0.72, 18.99], [2.41, 3.33, 18.99], [3.29, 4.93, 19.47], [3.95, 2.33, 19.47], [1.76, 3.15, 20.76], [0.66, 0.54, 20.76], [3.95, 3.96, 22.04], [3.29, 1.36, 22.04], [2.42, 2.96, 22.55], [-0.0, 0.36, 22.48], [0.88, 1.96, 22.93], [1.54, 4.58, 22.97], [4.15, 0.28, 24.25], [2.97, 2.76, 24.37], [1.59, 0.95, 25.47], [0.68, 3.35, 25.08], [0.15, 4.99, 25.81], [2.07, 2.73, 26.17], [3.4, 4.12, 26.4], [4.32, 1.49, 26.73], [1.08, 4.32, 27.23], [4.49, 2.99, 45.24], [1.17, 3.34, 44.83], [1.76, 4.82, 44.71], [2.11, 2.18, 44.07], [3.8, 2.4, 43.84], [1.36, 0.73, 43.56], [4.51, 0.91, 43.28], [4.01, 3.48, 42.59], [3.77, 5.02, 42.15], [2.1, 0.21, 42.09], [4.51, 0.03, 40.61], [1.36, 0.39, 40.55], [1.63, 1.9, 40.02], [2.1, 4.5, 39.45], [3.78, 4.73, 39.13], [1.36, 3.05, 38.9], [4.52, 3.27, 38.59], [4.04, 0.66, 38.01], [3.77, 2.17, 37.49], [2.1, 2.55, 37.42], [4.51, 2.34, 35.94], [1.36, 2.72, 35.88], [1.63, 4.23, 35.36], [2.1, 1.62, 34.78], [3.78, 1.85, 34.47], [1.36, 0.16, 34.23], [4.52, 0.39, 33.92], [4.04, 2.99, 33.34], [3.77, 4.5, 32.82], [2.11, 4.9, 32.74], [4.53, 4.63, 31.29], [1.37, 5.01, 31.18], [1.65, 1.27, 30.53], [2.11, 3.86, 30.13], [3.77, 4.1, 29.83], [1.38, 2.47, 29.44], [4.53, 2.69, 29.23], [4.03, 0.08, 28.77], [3.7, 1.55, 28.28], [2.14, 2.03, 27.97]], "largest_force_eV_per_A": 0.065}, "notes_on_the_results": {"warnings": ["GaF₃'s bare levels, and so the dipole, are those of its partly filled plane, and may be far from a real surface's. So may the line-up, where the crystals hardly bond.", "The crystals have begun to react or mix, and the values include that. These atoms have lost at least half of their shortest bonds to their own crystal, and are bonded to the other: 1 F of GaF₃ (from Ga to Si).", "The calculated cell of GaF₃ differs in shape from its measured one by over 5%, so the fit and the strains may not be the real crystal's."]}, "run_times": ["structure search with the learned potential PET-MAD and D3 (88 atoms): 218 s on 16 vCPUs (AMD EPYC).", "r²SCAN+rVV10 potentials and edges of a bulk crystal in our DFT code, 2 runs (8 to 10 atoms): 7 to 12 s each on 16 vCPUs (AMD EPYC).", "HSE06 band edges of a bulk crystal in our DFT code, 2 runs (8 to 10 atoms): 7 to 15 s each on 16 vCPUs (AMD EPYC, Intel Xeon).", "r²SCAN+rVV10 relaxation of a slab in our DFT code, 3 runs (40 to 88 atoms): 24 to 206 s each on 16 vCPUs (AMD EPYC, Intel Xeon).", "r²SCAN+rVV10 single point of a slab in our DFT code, 3 runs (40 to 88 atoms): 21 to 77 s each on 16 vCPUs (AMD EPYC)."]}